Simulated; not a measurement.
{"formula": "K2Ni2ZrS4", "space_group": "P-1", "property": "relaxed structure and formation energy", "method": {"name": "r²SCAN", "program": "dft", "known_error": "On compounds other than oxides and halides in our tests, it missed measured formation enthalpies by 0.06 eV per atom and volumes by 1.6% on average. Its competing phases and elements may have used any of our builds. Put on one zero, their energies agreed within 0.13 meV per atom in nine of ten, but about one magnetic run in fifty ended in another state."}, "notes": ["A learned potential took the relaxation's first steps, and DFT finished it. No distortion of lower symmetry was looked for, except any that an order of spins or orbitals brings, so the crystal may be unstable against one.", "The hull is built from a list of measured and predicted phases of these elements, in the same method. Most of those were relaxed by a learned potential and then loosely by DFT, which in a few left the potential's cell as it was.", "In our tests the cohesive energies of 22 transition metals missed by 0.4 eV per atom on average, and a compound carries its elements' errors in proportion.", "A label such as S1 counts that element's sites, in the structure's order.", "Our list of phases has no other structure of this formula, so none was compared.", "Its gap is called direct or indirect in the zone of the magnetic cell, which is twice as large as the crystal's primitive cell and folds its bands.", "r²SCAN's large moments can open a gap in a chalcogenide or pnictide of Fe, Co or Ni that is really a metal, as FeSe is, though a real gap may also be over twice as wide.", "r²SCAN can choose the wrong magnetic order, or give one to a crystal that really has none."], "values": {"formation_energy_eV_per_atom": -1.258, "energy_above_hull_meV_per_atom": 23, "cohesive_energy_eV_per_atom": 4.43, "band_gap_eV": 0.11, "gap_is_direct": true, "least_direct_gap_eV": 0.11, "density_g_per_cm3": 3.78, "volume_Å3_per_atom": 20.27, "magnetic_order": "antiferromagnetic", "kind_of_order_is_decided_in_this_method": true, "net_moment_μB_per_formula_unit": 0.0, "dimensions_of_bonding": 3, "is_polar": false, "nearest_neighbours_Å": {"Ni–S": 2.25, "Zr–S": 2.58, "K–S": 3.13}, "neighbours": {"K": "7 S at 3.13 to 3.29 Å", "Ni": "4 S (1 at 2.25, 2 at 2.32 and 1 at 2.37 Å), 2 Ni at 2.38 and 2.72 Å and 2 Zr at 3.12 and 3.25 Å [NiS₄ tetrahedron, angles 103 to 118°]", "Zr": "6 S (2 at 2.58, 2 at 2.60 and 2 at 2.61 Å) and 4 Ni (2 at 3.12 and 2 at 3.25 Å) [ZrS₆ octahedron]", "S1": "3 Ni (1 at 2.25, 1 at 2.32 and 1 at 2.37 Å), 1 Zr at 2.60 Å and 3 K (1 at 3.13, 1 at 3.17 and 1 at 3.25 Å)", "S2": "1 Ni at 2.32 Å, 2 Zr at 2.58 and 2.61 Å and 4 K (1 at 3.17, 1 at 3.21 and 2 at 3.29 Å)"}, "shortest_distances_of_other_pairs_Å": {"K–Ni": 3.49, "K–K": 3.5, "Zr–Zr": 3.72, "K–Zr": 3.98}, "lowest_mixture_of_other_formulas": [{"formula": "K2ZrS3", "space_group": "C2/m", "share_of_atoms": 0.333, "formation_energy_eV_per_atom": -1.727, "structure_is_by_analogy": true}, {"formula": "KNiZrS3", "space_group": "P-1", "share_of_atoms": 0.333, "formation_energy_eV_per_atom": -1.464, "structure_is_from": "Alexandria"}, {"formula": "K2Ni3S4", "space_group": "Fddd", "share_of_atoms": 0.25, "formation_energy_eV_per_atom": -0.868, "structure_is_from": "the Materials Project"}, {"formula": "Ni", "share_of_atoms": 0.083}], "energy_above_that_mixture_meV_per_atom": 23}, "structure": {"cell": {"a": 3.722, "b": 7.144, "c": 7.513, "alpha": 108.2, "beta": 90.53, "gamma": 104.95}, "sites": [["K", "2i", 0.1366, 0.2669, 0.5564], ["Ni", "2i", 0.3452, 0.628, 0.0068], ["Zr", "1a", 0, 0, 0], ["S", "2i", 0.18, 0.3934, 0.1759], ["S", "2i", 0.4775, 0.9555, 0.2242]], "relaxed_in": "r²SCAN", "before_relaxation": {"source": "a calculated one from the Alexandria database", "space_group": "C2/m", "cell": {"a": 13.709, "b": 3.709, "c": 7.565, "beta": 108.02}, "sites": [["K", "4i", 0.1341, 0, 0.5566], ["Ni", "4i", 0.3194, 0, 0.0067], ["Zr", "2a", 0, 0, 0], ["S", "4i", 0.1997, 0, 0.1685], ["S", "4i", 0.4795, 0, 0.2281]]}}, "notes_on_the_results": {"notes": ["The crystal's relaxation began in space group C2/m with 9 atoms in the primitive cell, and didn't keep that symmetry.", "Through its 4 S, Ni shares edges with 2 Ni and 2 Zr, and corners with 2 Ni (Ni–S–Ni 109°) and 1 Zr. Through its 6 S, Zr shares edges with 4 Ni and 2 Zr, and corners with 2 Ni. That count leaves out K.", "The formation energy is relative to bcc K, ferromagnetic fcc Ni, ω-Zr (lower in r²SCAN than its usual form) and orthorhombic S₈.", "Against the structure on which the magnetic orders were first compared, the lowest one's relaxation shifts atoms by up to 0.12 Å."]}, "run_times": {"relaxation_and_ground_state": ["The learned potential PET-OMat, first guess at the structure, which DFT may not use (9 atoms): 7 s on 4 vCPUs (AMD EPYC).", "r²SCAN single point, 2 runs (9 atoms): 19 s (60 k-points, spin-polarised) and 30 s (288 k-points, light settings) on 4 vCPUs (Intel Xeon).", "r²SCAN single point, 24 runs (spin-polarised): from 9 s (9 atoms, 288 k-points, light settings) to 7.1 min (36 atoms, 96 k-points, light settings) on 16 vCPUs, summing to 23 min.", "r²SCAN relaxation, 6 runs: from 20 s (9 atoms, 225 k-points, 6 steps) to 1.8 min (18 atoms, 120 k-points, spin-polarised, 7 steps) on 16 vCPUs, summing to 5.6 min.", "r²SCAN single point with band energies, 2 runs (18 atoms, 320 k-points, spin-polarised): 2.0 min (bands at 15 k-points) and 2.1 min (bands at 202 k-points) on 16 vCPUs (Intel Xeon).", "Together these used 8.8 vCPU-hours."]}}